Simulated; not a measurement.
{"formula": "Sr2TiRuO6", "space_group": "I4/m", "property": "band gap", "method": {"name": "HSE06, without phonons or spin–orbit coupling", "program": "dft", "known_error": "In our one test on a magnet of a 4d or 5d metal HSE06's gap was about 2 eV wider than the measured one, and in 44 magnetic insulators of 3d metals it missed by 0.7 eV on average."}, "notes": ["The least direct gap is taken within one spin.", "HSE06's band edges were sought on its k-mesh, at points where the ground state's bands lie at or near their edges, and where its own levels pointed to a narrower gap. So a place that symmetry doesn't fix is usually taken from those bands, and is only rough.", "Coordinates of k are in the reciprocal axes of the conventional cell.", "The remaining notes are on the crystal's structure and ground state.", "Without a U, r²SCAN can turn an insulating oxide or halide with moments into a metal.", "r²SCAN can give a metal moments that are too large, or that the real one lacks, and can choose the wrong order."], "caution": "Some of these results are doubtful; see the notes after them.", "structure": {"cell": {"a": 5.53, "c": 7.845}, "sites": [["Sr", "4d", 0, 0.5, 0.25], ["Ti", "2a", 0, 0, 0], ["Ru", "2b", 0, 0, 0.5], ["O", "4e", 0, 0, 0.2487], ["O", "8h", 0.23, 0.2671, 0]], "relaxed_in": "r²SCAN", "starting_structure": "a calculated one from the Open Quantum Materials Database"}, "values": {"band_gap_eV": 0.38, "gap_type": "indirect", "valence_top_at": "near k = (0.6, 0, 0.2)", "conduction_bottom_at": "Γ", "least_direct_gap_eV": 1.47, "least_direct_gap_at": "near k = (0.2, 0.2, 0.4)"}, "ground_state": {"method": "r²SCAN", "program": "dft", "energy_above_hull_meV_per_atom": 0, "band_gap_eV": 0.0, "magnetic_order": "ferromagnetic"}, "notes_on_the_results": {"notes": ["Both edges belong to the minority spin.", "HSE06's state is the lower of two that were found with the d or f orbitals filled differently, by 16 meV per atom.", "HSE06 can hold up moments and open a false gap in a compound of a 4d or 5d metal that is really a metal, as many ruthenates and molybdates are.", "The remaining notes are on the crystal's structure and ground state.", "The crystal's relaxation began in space group P4_2/n with 40 atoms in the primitive cell, and ended within 0.03 Å of the higher symmetry of space group I4/m.", "The Ru ions lie on a symmetry axis and, by a rough count from the net moment, may have their d level partly filled, and no run started from a Jahn–Teller distortion that alternates from ion to ion. So r²SCAN could have missed a gap that needs such a distortion, or an order of the orbitals or charges.", "The ground state leaves out spin–orbit coupling, which is strong on Ru, and can change or remove the moments, and with them the order and any gap."]}, "run_times": {"this_property": ["HSE06 single point with band energies (10 atoms, 5×5×5 k-mesh, bands at 9 k-points, spin-polarised): 4.0 min on 16 vCPUs (AMD EPYC).", "PBEsol+U single point, 3 runs (10 atoms, 3×3×3 k-mesh, spin-polarised): 5 to 27 s each on 4 vCPUs (AMD EPYC), summing to 37 s.", "PBEsol+U search for the lowest filling of the orbitals (10 atoms, 3×3×3 k-mesh, spin-polarised, light settings): 90 s on 4 vCPUs (AMD EPYC).", "PBEsol+U single point, 2 runs (10 atoms, 3×3×3 k-mesh, spin-polarised): 5 to 6 s each on 4 vCPUs (AMD EPYC).", "HSE06 single point with band energies (10 atoms, 5×5×5 k-mesh, bands at 9 k-points, spin-polarised): 60 s on 16 vCPUs (AMD EPYC).", "Together these used 90 vCPU-minutes."]}}